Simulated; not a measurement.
{"series": "Single impacts of F on Si(100)-(2×1), with one Cl on each dimer atom, along the normal, aimed at a point 0.1 Å from the highest Si atom", "what_changes": "the impact's energy", "about": "These values are gathered from the members' own records, and the series may have further members that aren't given here. A pair of members is compared in the methods that have both. The methods disagree on it if two put it in opposite orders, each by more than any stated margin, and it's otherwise too close to tell if one is within that margin. Signs are counted likewise. A percentage is null where the mean size is within the margin. Agreement between methods doesn't show that they're right.", "quantities": [{"quantity": "the share of its energy that the projectile takes away, in %", "methods_and_checks": ["Each value is from one trajectory of a neutral atom into a slab at rest, by Born–Oppenheimer dynamics in VASP in the functional that is named. It hasn't been checked against measurements. The periodic cells are small, which can change what leaves and the damage. Such cells were tested against much larger ones with Ar, on a learned potential. Where either cell lost an atom off its top, both lost as many in about 70%. The counts of broken bonds differed by 28% of their mean. Bonds are judged by distance."], "members": [{"member": "5 eV", "note": "In r²SCAN: The F is reflected, but lacks 0.37 eV along the normal to get away, and so would fall back and probably bond, which wasn't followed. Nothing else leaves within 672 fs. No bond is left broken or new. Its own record lists a doubt.", "r²SCAN": 0.0}, {"member": "25 eV", "note": "In r²SCAN: The F stays, and once relaxed lies 1.4 Å above the host's top, bonded to 1 Si (1.61 Å). Knocked off the top: Cl. Once relaxed, atoms of the slab that have moved by over 1 Å: 2 Cl (the deepest began 1.9 Å above the host's top). The furthest move is 3.81 Å. Bonds between its remaining atoms that are broken: 1 Si–Si and 1 Si–Cl. New ones: 2 Si–Cl (2.20 to 2.28 Å).", "r²SCAN": 0.0}]}, {"quantity": "the projectile's greatest depth beneath the host's highest atom, in Å", "methods_and_checks": ["Each value is from one trajectory of a neutral atom into a slab at rest, by Born–Oppenheimer dynamics in VASP in the functional that is named. It hasn't been checked against measurements."], "members": [{"member": "5 eV", "note": "Its own record lists a doubt.", "r²SCAN": -2.55}, {"member": "25 eV", "r²SCAN": 0.59}]}, {"quantity": "the greatest kinetic energy of any of the slab's atoms, in eV", "methods_and_checks": ["Each value is from one trajectory of a neutral atom into a slab at rest, by Born–Oppenheimer dynamics in VASP in the functional that is named. It hasn't been checked against measurements."], "members": [{"member": "5 eV", "note": "Its own record lists a doubt.", "r²SCAN": 2.66}, {"member": "25 eV", "r²SCAN": 10.18}]}, {"quantity": "the potential energy at the step with the greatest force on the projectile, in eV", "methods_and_checks": ["Single points in VASP on structures from one r²SCAN trajectory for each member, counted from the slab at rest and the projectile far away. All the methods share those structures, and what an impact leaves is partly chance, so their agreement doesn't make a jump between members a trend. No such energy has been checked against a measurement."], "members": [{"member": "5 eV", "note": "Its own record lists a doubt.", "r²SCAN": 2.3, "r²SCAN+rVV10": 2.23, "PBEsol": 1.5, "RPBE": 2.36}, {"member": "25 eV", "r²SCAN": 9.5, "r²SCAN+rVV10": 9.41, "PBEsol": 8.55, "RPBE": 9.72}], "agreement": {"margin": 0.2, "all methods": {"on_each_member's_sign": {"agree": 2, "disagree": 0}, "on_each_pair's_order": {"agree": 1, "disagree": 0}}, "r²SCAN+rVV10 against r²SCAN": {"on_each_member's_sign": {"agree": 2, "disagree": 0}, "on_each_pair's_order": {"agree": 1, "disagree": 0}, "mean_difference": -0.08, "mean_absolute_difference_as_percent_of_the_mean_size": 1.4, "mean_absolute_difference_in_changes_between_members_as_percent_of_their_mean_size": 0.3}, "PBEsol against r²SCAN": {"on_each_member's_sign": {"agree": 2, "disagree": 0}, "on_each_pair's_order": {"agree": 1, "disagree": 0}, "mean_difference": -0.875, "mean_absolute_difference_as_percent_of_the_mean_size": 14.8, "mean_absolute_difference_in_changes_between_members_as_percent_of_their_mean_size": 2.1}, "RPBE against r²SCAN": {"on_each_member's_sign": {"agree": 2, "disagree": 0}, "on_each_pair's_order": {"agree": 1, "disagree": 0}, "mean_difference": 0.14, "mean_absolute_difference_as_percent_of_the_mean_size": 2.4, "mean_absolute_difference_in_changes_between_members_as_percent_of_their_mean_size": 2.2}}}]}